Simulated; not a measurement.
{"formula": "NaCl", "space_group": "Fm-3m", "property": "relaxed structure and ground state", "method": {"name": "SCAN", "program": "VASP 6.6.1", "in_general": "The crystal is relaxed with density functional theory in VASP, a plane-wave PAW code, using SCAN, a meta-GGA functional, with spin. DFT starts from a learned potential's guess (PET-MAD or PET-OMat) where that lies near the starting structure, and from the starting structure too where the guess goes far. A few collinear magnetic orders are tried wherever a moment survives, and the relaxation keeps the starting symmetry unless such an order lowers it. All this is at 0 K, for perfectly ordered crystals, without zero-point energy, spin–orbit coupling, a Hubbard U or long-range dispersion forces. VASP gives the energies, forces and stresses, and our own optimiser moves the atoms and the cell, with the stress corrected for the finite cutoff."}, "values": {"volume_Å3_per_atom": 21.53, "density_g_per_cm3": 2.25, "formation_energy_eV_per_atom": -2.117, "band_gap_eV": 6.04, "least_direct_gap_eV": 6.04, "magnetic_order": "none"}, "structure": {"cell": {"a": 5.564}, "sites": [["Na", "4a", 0, 0, 0], ["Cl", "4b", 0.5, 0.5, 0.5]], "relaxed_in": "SCAN", "starting_structure": "a measured one from the Crystallography Open Database", "before_relaxation": {"space_group": "Fm-3m", "cell": {"a": 5.639}, "sites": [["Na", "4a", 0, 0, 0], ["Cl", "4b", 0.5, 0.5, 0.5]]}}, "measured": ["Measured at 295 K: a = 5.639 Å (Jürgens et al., Inorganic Chemistry, 2000; COD 4300180). The relaxed volume is 3.9% smaller."], "notes_on_the_results": {"notes": ["Relaxed NaCl: space group Fm-3m, 2 atoms in the primitive cell, 21.53 Å³ per atom, 2.25 g/cm³", "Neighbours: Na has 6 Cl at 2.78 Å [NaCl₆ octahedron]. Cl has 6 Na at 2.78 Å. The shortest Na–Na distance is 3.93 Å.", "Formation energy: −2.117 eV per atom, from bcc Na (space group Im-3m) and Cl₂ molecules.", "Magnetism: no moments survive from a start with parallel spins.", "Band gap (SCAN): 6.04 eV, direct, at Γ."]}, "run_times": {"this_calculation": ["VASP, SCAN single point, 2 runs (2 atoms): 14 s (432 k-points) and 30 s (5×5×5 k-mesh, spin-polarised, light settings) on 4 vCPUs (AMD EPYC).", "The learned potential PET-OMat, finite-difference Hessian to precondition DFT's relaxation (2 atoms): 16 s on 4 vCPUs (AMD EPYC).", "VASP, SCAN relaxation (2 atoms, 5×5×5 k-mesh, 2 steps): 31 s on 4 vCPUs (AMD EPYC).", "VASP, SCAN single point with band energies (2 atoms, 6×6×6 k-mesh, bands at 70 k-points): 70 s on 4 vCPUs (AMD EPYC).", "Together these used 11 vCPU-minutes."]}}